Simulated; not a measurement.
{"material": "amorphous Al₅₄Hf₄₆ oxynitride with 5% N", "nominal_atomic_percent": {"Al": 20.09, "Hf": 17.11, "N": 3.14, "O": 59.66}, "how_its_cells_were_made": "The learned potential PET-MAD-S 1.6 cooled 6 melts of about 99 atoms (starting temperature 4000 to 4500 K) at 88 to 99 K/ps, with its pressure corrected to DFT's, to 45% of their starting temperature, and then to 300 K in a few ps. VASP, in r²SCAN+rVV10 without spin, then relaxed each glass's atoms and volume at 0 K. Springs kept the hot anions from pairing. So fast a quench leaves more disorder than a real glass has, and the composition may really crystallise or unmix.", "cell": "Number 4 of 6. One cell's values scatter about the glass's.", "atoms_in_the_cell": {"Al": 21, "Hf": 17, "N": 3, "O": 61}, "structure": {"method": "A learned potential's quench, last relaxed in r²SCAN+rVV10 by our DFT code.", "cubic_cell_side_angstrom": 10.557, "positions_angstrom": {"Al": [[3.56, 5.11, 4.17], [6.38, 3.88, 4.34], [10.51, 6.23, 2.91], [6.81, 5.75, 9.07], [6.76, 2.77, 1.62], [4.61, 1.25, 10.5], [7.29, 6.81, 5.66], [9.89, 4.93, 9.16], [4.45, 4.4, 0.48], [4.46, 2.17, 7.56], [8.1, 5.45, 1.06], [7.52, 0.13, 6.48], [2.4, 10.26, 6.32], [4.34, 9.78, 2.44], [2.19, 3.77, 8.78], [10.19, 10.04, 5.37], [8.48, 1.67, 4.1], [4.37, 5.38, 7.23], [4.21, 6.85, 9.89], [9.66, 9.25, 2.32], [1.28, 4.1, 1.03]], "Hf": [[4.31, 1.81, 4.34], [9.8, 2.0, 0.8], [8.93, 8.25, 8.15], [7.05, 9.42, 3.5], [4.84, 8.78, 7.53], [2.19, 7.43, 1.56], [1.82, 0.14, 1.71], [1.46, 7.72, 8.69], [5.83, 6.53, 2.44], [0.0, 5.49, 6.43], [2.27, 7.57, 5.1], [1.28, 2.61, 4.04], [10.33, 2.37, 6.91], [6.78, 8.82, 0.04], [1.24, 0.4, 9.04], [7.57, 1.15, 9.2], [7.33, 3.58, 6.85]], "N": [[9.22, 4.15, 7.57], [0.6, 3.68, 5.65], [3.09, 3.42, 3.84]], "O": [[3.01, 6.66, 3.44], [9.13, 5.42, 2.4], [8.91, 9.61, 6.58], [0.5, 6.37, 4.56], [0.19, 7.87, 2.18], [6.93, 7.5, 3.99], [7.84, 2.45, 0.14], [4.93, 8.46, 9.78], [1.23, 9.33, 5.15], [1.73, 9.25, 0.31], [2.58, 9.5, 8.07], [6.16, 7.83, 6.5], [2.46, 6.86, 10.2], [5.15, 2.81, 0.64], [10.37, 0.23, 1.93], [3.59, 1.14, 6.25], [0.59, 2.96, 2.22], [6.15, 10.37, 7.51], [7.24, 7.44, 9.01], [3.85, 0.47, 1.32], [6.12, 0.32, 10.45], [2.74, 4.03, 10.54], [3.63, 8.91, 5.88], [5.37, 3.01, 5.72], [10.45, 3.89, 10.52], [6.68, 4.61, 1.71], [7.4, 0.42, 4.78], [0.11, 9.21, 8.71], [8.09, 9.71, 9.36], [2.36, 0.92, 3.7], [1.09, 5.07, 8.33], [5.27, 5.4, 9.83], [10.1, 6.79, 9.05], [9.71, 1.15, 9.51], [3.69, 1.36, 9.02], [5.9, 2.55, 3.21], [5.2, 10.47, 3.74], [2.81, 9.02, 2.68], [8.86, 6.89, 6.51], [1.26, 5.61, 1.86], [8.21, 5.09, 9.91], [1.28, 7.14, 6.81], [3.92, 6.88, 8.1], [7.17, 5.13, 5.33], [5.56, 8.61, 2.0], [10.06, 1.25, 4.83], [3.68, 3.84, 7.82], [1.39, 1.43, 0.26], [8.0, 9.43, 1.71], [4.19, 6.19, 1.23], [7.92, 3.01, 4.97], [5.25, 5.15, 3.74], [3.49, 5.82, 5.77], [6.16, 5.17, 7.54], [9.17, 9.31, 3.99], [0.8, 0.49, 6.87], [1.22, 2.4, 8.35], [7.21, 6.98, 1.02], [8.35, 2.02, 2.4], [8.29, 1.58, 7.19], [6.15, 2.44, 8.24]]}}, "density": {"method": "The volume that VASP's r²SCAN+rVV10 gave after the learned potential's quench.", "known_error": "It was 4% from the measured density (root mean square) in 45 oxide glasses and dense films.", "g_per_cm3": 6.52}, "thermal_conductivity": {"method": "Calculated by the harmonic theory of Allen and Feldman, in r²SCAN+rVV10 without spin, by our plane-wave PAW DFT code. That relaxed the cell's atoms again at its volume, to 0.003 eV/Å, and found its force constants by perturbation theory, at 500 eV and Γ. They were interpolated to 4×4×4 wavevectors, with the long-ranged forces of the Born charges. A mode's diffusivity sums its couplings to the others by the heat flux, and we gave that sum's delta function a Gaussian's standard deviation of 1.3 meV, which is four spacings of the lower half of the modes. The modes have Bose–Einstein statistics, and the structure is frozen at every temperature. Anharmonicity, the long free paths of sound waves, any electrons' heat and a film's interfaces are left out.", "known_error": "It usually reads low, and it failed its check on films. For about 55 bulk oxide glasses at room temperature, it gave a median 0.8 of the measured value, and 0.65 to 1.1 for eight in ten. About a quarter of those were measured as diffusivities, which we multiplied by our own heat capacities. For 19 oxide and nitride films the median was 0.8 too, but that range was 0.5 to 1.6, and it predicted the changes between one laboratory's films no better than assuming none. In–Zn and In–Ga–Zn oxides read 0.45 to 0.75, and no oxide of Hf or Zr could be checked. Other temperatures are nearly unchecked, and the cold values can be much lower still, as Si₃N₄'s was at 100 K.", "at_300_k_w_per_m_k": 0.94, "along_x_y_and_z_at_300_k_w_per_m_k": [0.924, 0.914, 0.982], "by_temperature_w_per_m_k": {"100 K": 0.403, "150 K": 0.595, "200 K": 0.745, "250 K": 0.857, "300 K": 0.94, "400 K": 1.05, "500 K": 1.11, "600 K": 1.15}}, "dielectric_response": {"method": "Perturbation theory in r²SCAN+rVV10 by our DFT code, on a shifted 2×2×2 mesh, with the ions' part from the harmonic modes at Γ. One soft mode can dominate that part in a cell.", "known_error": "These weren't themselves checked against measurements. In 356 oxide cells both constants were a median 2% above those of a method in VASP, whose static constant erred by about 25% against measured oxides. That one was 1.6 to 1.8 times too high for five of nine films with much La or Zr, and only 0.4 to 0.6 of the four highest measured constants, those of Nb₂O₅, SrTa₂O₆, LaLuO₃ and a bismuth borate.", "electronic_dielectric_constant": 3.72, "static_dielectric_constant": 13.8, "mean_born_charges_e": {"Al": 2.91, "Hf": 4.66, "N": -2.85, "O": -2.16}}, "run_times": ["r²SCAN+rVV10 relaxation, perturbation theory with a field and Allen–Feldman sums in our DFT code (102 atoms): 586 s on 16 vCPUs (AMD EPYC)."]}